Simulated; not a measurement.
{"material": "Hf0.5Zr0.5O2 with uncompensated vacancies on 1.56% of the O sites, stress-free", "wanted": "its permittivity, stiffness and piezoelectric constants", "series": ["Hf0.5Zr0.5O2 with n uncompensated anion vacancies, in a cell of 32 formula units, stress-free: the number n changes", "Fluorite oxides with 1 uncompensated anion vacancy, in a cell of 32 formula units, stress-free: the host changes"], "method": "Plane-wave PAW DFT in our DFT code, at 0 K, in a neutral periodic cell of 32 formula units, Hf16Zr16O63, with a smooth cutoff centred at 570 eV (510 in HSE06). Structures were searched with the learned potential PET-MAD, and relaxed on the forces of r²SCAN+rVV10. The cations are in one fixed quasi-random arrangement. Vacancies and guest anions are on the lowest sites that a search of each stress-free phase found. The search for the tetragonal phase leans against forms in which Hf and Zr lose their eighth bond, so such a form can lie lower. The cell's edges are relaxed and its angles held, but for the monoclinic one. Values in r²SCAN, PBEsol, LDA and HSE06 are each relaxed again in that functional, on its own lattice. Gaps are between the last filled and the first empty level on four k-points that include Γ, after a search for lower electronic states. Optical permittivities and Born charges are by perturbation theory, on k-points that our DFT code refines. The ions' harmonic response, the stiffness and the Berry phases are by finite differences on the k-point (¼, ¼, ¼), and in HSE06 on those four points.", "definitions": "Permittivities are relative and at fixed strain, stiffnesses are at fixed field, and piezoelectric constants are the proper ones. All are those of one domain, with no part from moving walls, hopping defects or a change of phase. Axes 1, 2 and 3 are x, y and z, which lie along or near each cell's a, b and c. In the polar phase a is the long axis, and c points along the polarisation as counted from the fluorite structure. The tetragonal phase has a cell like the fluorite's, and its fourfold axis is that of its largest shift, which is usually a. d33f is along c, with the plane across it clamped. A mean is a third of the trace. The effective polar frequency is that at which one vibration with all the Born charges' strength would give the ions' part of the permittivity. The shifts are means along axis 3, for a field or a strain along it, and linearity is tested only there. Coordinations are Hoppe's effective ones.", "known_errors": ["Mean errors of r²SCAN+rVV10 against measurements at room temperature, with marks that were set beforehand: monoclinic and polar fluorites' static permittivity, 17% on 4 values (mark 25%); bulk yttria-stabilised zirconia's static permittivity, 21% on 4 values (mark 20%) and 44% on 1 change with doping, which misses; doped tetragonal and cubic films' static permittivity, 41% on 6 values (mark 25%), which misses; yttria-stabilised zirconia's optical permittivity, 9% on 1 value (mark 10%).", "For HfO2 and its alloys alone, the sizes were off by these amounts: static permittivity −31 to +145% (8 values).", "For ZrO2 and its alloys alone, the sizes were off by these amounts: static permittivity −11 to +27% (6 values); optical permittivity +9% (1 value).", "Laboratories differ by up to about half on these permittivities. Stiffnesses, piezoelectric constants, strained films and uncompensated vacancies weren't checked against measurements.", "Against denser k-meshes, in one or two doped cells, the semilocal permittivities, stiffnesses and e33 moved by 0.2% at most, and the shears' e by under 2%, but the one k-point splits tetragonal HfO2's two equal principal values by up to 6%.", "In 16 polar cells VASP, along our DFT code's patterns of shifts, differed on average by 2.9% in the ions' part of ε33, 3.7% in e33 and 0.6% in C33.", "In 3 doped hafnias, the standard deviation between two or three quasi-random arrangements was 0 to 2% in the monoclinic phase's mean static permittivity, 1 to 5% in the polar one's, 18 to 39% in the tetragonal one's and 7 to 43% in e33.", "In 5 doped zirconias, the standard deviation between two or three quasi-random arrangements was 0 to 1% in the monoclinic phase's mean static permittivity, 1 to 10% in the polar one's, 2 to 7% in the tetragonal one's and 3 to 32% in e33."], "doubts": ["Some of these results are doubtful; see the notes after them."], "phases": {"polar orthorhombic (Pca2₁)": {"mean_static_permittivity": {"r²SCAN+rVV10": 22.9, "r²SCAN": 23.6, "PBEsol": 24.2, "LDA": 22.8, "HSE06": 22.6}, "static_permittivity_11_22_33": {"r²SCAN+rVV10": [20.2, 24.7, 23.8], "r²SCAN": [20.7, 25.6, 24.6], "PBEsol": [21.4, 26.6, 24.6], "LDA": [20.3, 25.0, 23.1], "HSE06": [19.7, 24.4, 23.8]}, "mean_optical_permittivity": {"r²SCAN+rVV10": 5.09, "r²SCAN": 5.07, "PBEsol": 5.55, "LDA": 5.56, "HSE06": 4.72}, "e33_C_per_m2": {"r²SCAN+rVV10": -1.69, "r²SCAN": -1.53, "PBEsol": -1.61, "LDA": -1.8, "HSE06": -1.48}, "e31_C_per_m2": {"r²SCAN+rVV10": -1.51, "r²SCAN": -1.75, "PBEsol": -1.44, "LDA": -1.17, "HSE06": -1.81}, "e32_C_per_m2": {"r²SCAN+rVV10": -1.63, "r²SCAN": -1.62, "PBEsol": -1.56, "LDA": -1.51, "HSE06": -1.56}, "e15_C_per_m2": {"r²SCAN+rVV10": -0.22, "r²SCAN": -0.27, "PBEsol": -0.22, "LDA": -0.15, "HSE06": -0.29}, "e24_C_per_m2": {"r²SCAN+rVV10": 0.68, "r²SCAN": 0.68, "PBEsol": 0.72, "LDA": 0.74, "HSE06": 0.59}, "d33_pm_per_V": {"r²SCAN+rVV10": -3.1, "r²SCAN": -2.4, "PBEsol": -3.1, "LDA": -3.9, "HSE06": -2.2}, "d31_pm_per_V": {"r²SCAN+rVV10": -2.0, "r²SCAN": -3.2, "PBEsol": -2.0, "LDA": -0.7, "HSE06": -3.5}, "d32_pm_per_V": {"r²SCAN+rVV10": -2.3, "r²SCAN": -2.2, "PBEsol": -2.3, "LDA": -2.2, "HSE06": -1.9}, "d15_pm_per_V": {"r²SCAN+rVV10": -2.3, "r²SCAN": -3.0, "PBEsol": -2.5, "LDA": -1.6, "HSE06": -3.3}, "d24_pm_per_V": {"r²SCAN+rVV10": 7.3, "r²SCAN": 7.4, "PBEsol": 8.4, "LDA": 8.1, "HSE06": 6.2}, "d33f_pm_per_V": {"r²SCAN+rVV10": -4.55, "r²SCAN": -4.04, "PBEsol": -4.49, "LDA": -4.93, "HSE06": -3.8}, "C11_C22_C33_GPa": {"r²SCAN+rVV10": [392, 396, 373], "r²SCAN": [371, 395, 378], "PBEsol": [377, 379, 358], "LDA": [412, 397, 367], "HSE06": [368, 406, 391]}, "C23_C13_C12_GPa": {"r²SCAN+rVV10": [126, 115, 154], "r²SCAN": [126, 108, 144], "PBEsol": [124, 115, 151], "LDA": [132, 131, 170], "HSE06": [129, 105, 142]}, "C44_C55_C66_GPa": {"r²SCAN+rVV10": [93, 95, 134], "r²SCAN": [91, 89, 129], "PBEsol": [86, 89, 128], "LDA": [91, 98, 138], "HSE06": [94, 88, 130]}, "Hill_bulk_and_shear_moduli_GPa": {"r²SCAN+rVV10": [216, 114], "r²SCAN": [211, 111], "PBEsol": [210, 107], "LDA": [226, 113], "HSE06": [212, 113]}, "gap_eV": {"r²SCAN+rVV10": 1.78, "r²SCAN": 1.76, "PBEsol": 1.44, "LDA": 1.41, "HSE06": 2.39}, "lattice_constants_A": {"r²SCAN+rVV10": [5.249, 5.04, 5.054], "r²SCAN": [5.264, 5.052, 5.07], "PBEsol": [5.241, 5.034, 5.047], "LDA": [5.197, 4.997, 5.004], "HSE06": [5.254, 5.046, 5.065]}, "what_explains_them_in_r²SCAN+rVV10": {"volume_per_cation_site_A3": 33.43, "density_g_per_cm3": 8.264, "by_element": {"Hf": {"coordination": 6.8, "bond_A": 2.133, "bader_charge_e": 2.73, "mean_born_charge_e": 5.29, "shift_against_O_pm_per_MV_per_cm": 0.73, "shift_against_O_pm_per_percent_of_strain": -1.17}, "Zr": {"coordination": 6.5, "bond_A": 2.143, "bader_charge_e": 2.61, "mean_born_charge_e": 5.21, "shift_against_O_pm_per_MV_per_cm": 0.8, "shift_against_O_pm_per_percent_of_strain": -1.26}, "O": {"coordination": 3.4, "bond_A": 2.136, "bader_charge_e": -1.36, "mean_born_charge_e": -2.67}}, "largest_shear_stress_that_the_held_shape_leaves_GPa": 0.2, "anions'_mean_polar_shift_A": 0.296, "vacancies'_and_guest_anions'_sites": [{"what": "anion vacancy", "bonded_sites": ["Zr", "Zr", "Zr", "Zr"]}], "effective_polar_frequency_per_cm": 312, "ions'_part_of_the_permittivity_33": {"linear": 18.9, "between fields of ±1 MV/cm": 18.9}, "with_the_ions_clamped": {"e33_C_per_m2": 0.64, "C33_GPa": 430}, "ions'_part_of_e33_C_per_m2": {"linear": -2.34, "between strains of ±0.5%": -2.34}}}, "tetragonal (P4₂/nmc)": {"mean_static_permittivity": {"r²SCAN+rVV10": 60.9, "r²SCAN": 78.0, "PBEsol": 65.3, "LDA": 47.8, "HSE06": 62.9}, "static_permittivity's_principal_values": {"r²SCAN+rVV10": [17.8, 81.1, 83.7], "r²SCAN": [17.7, 107.2, 109.2], "PBEsol": [19.0, 87.1, 89.7], "LDA": [19.3, 61.0, 63.1], "HSE06": [18.0, 85.2, 85.6]}, "mean_optical_permittivity": {"r²SCAN+rVV10": 5.12, "r²SCAN": 5.09, "PBEsol": 5.6, "LDA": 5.65, "HSE06": 4.76}, "Hill_bulk_and_shear_moduli_GPa": {"r²SCAN+rVV10": [201, 73]}, "gap_eV": {"r²SCAN+rVV10": 1.63, "r²SCAN": 1.64, "PBEsol": 1.29, "LDA": 1.22, "HSE06": 2.3}, "lattice_constants_A": {"r²SCAN+rVV10": [5.183, 5.062, 5.062], "r²SCAN": [5.208, 5.073, 5.073], "PBEsol": [5.168, 5.055, 5.055], "LDA": [5.103, 5.015, 5.015], "HSE06": [5.189, 5.064, 5.064]}, "share_of_Hf_and_Zr_with_eight_bonds_of_those_that_vacancies_allow": {"r²SCAN+rVV10": 1.0, "r²SCAN": 1.0, "PBEsol": 1.0, "LDA": 1.0, "HSE06": 1.0}, "what_explains_them_in_r²SCAN+rVV10": {"volume_per_cation_site_A3": 33.2, "density_g_per_cm3": 8.32, "by_element": {"Hf": {"coordination": 6.6, "bond_A": 2.141, "bader_charge_e": 2.74, "mean_born_charge_e": 5.36, "shift_against_O_pm_per_MV_per_cm": 3.19}, "Zr": {"coordination": 6.5, "bond_A": 2.154, "bader_charge_e": 2.62, "mean_born_charge_e": 5.28, "shift_against_O_pm_per_MV_per_cm": 2.9}, "O": {"coordination": 3.3, "bond_A": 2.147, "bader_charge_e": -1.36, "mean_born_charge_e": -2.7}}, "largest_shear_stress_that_the_held_shape_leaves_GPa": 0.2, "anions'_mean_tetragonal_shift_along_a_b_c_A": [0.26, 0.0, 0.0], "vacancies'_and_guest_anions'_sites": [{"what": "anion vacancy", "bonded_sites": ["Zr", "Zr", "Zr", "Zr"]}], "effective_polar_frequency_per_cm": 177, "ions'_part_of_the_permittivity_33": {"linear": 76.6, "between fields of ±1 MV/cm": 75.7}}}, "monoclinic (P2₁/c)": {"mean_static_permittivity": {"r²SCAN+rVV10": 18.5, "r²SCAN": 18.8, "PBEsol": 19.4, "LDA": 18.5, "HSE06": 18.0}, "static_permittivity's_principal_values": {"r²SCAN+rVV10": [15.0, 19.4, 21.2], "r²SCAN": [15.4, 19.5, 21.5], "PBEsol": [15.8, 20.1, 22.4], "LDA": [15.0, 19.3, 21.4], "HSE06": [15.1, 18.5, 20.4]}, "mean_optical_permittivity": {"r²SCAN+rVV10": 4.91, "r²SCAN": 4.87, "PBEsol": 5.33, "LDA": 5.35, "HSE06": 4.54}, "Hill_bulk_and_shear_moduli_GPa": {"r²SCAN+rVV10": [170, 97]}, "gap_eV": {"r²SCAN+rVV10": 1.74, "r²SCAN": 1.73, "PBEsol": 1.33, "LDA": 1.26, "HSE06": 2.4}, "lattice_constants_A": {"r²SCAN+rVV10": [5.26, 5.105, 5.212], "r²SCAN": [5.304, 5.132, 5.206], "PBEsol": [5.272, 5.11, 5.197], "LDA": [5.214, 5.063, 5.166], "HSE06": [5.307, 5.138, 5.187]}, "what_explains_them_in_r²SCAN+rVV10": {"angles_deg": [90.0, 90.0, 99.1], "volume_per_cation_site_A3": 34.55, "density_g_per_cm3": 7.995, "by_element": {"Hf": {"coordination": 6.7, "bond_A": 2.129, "bader_charge_e": 2.72, "mean_born_charge_e": 5.23, "shift_against_O_pm_per_MV_per_cm": 0.51}, "Zr": {"coordination": 6.5, "bond_A": 2.137, "bader_charge_e": 2.6, "mean_born_charge_e": 5.13, "shift_against_O_pm_per_MV_per_cm": 0.53}, "O": {"coordination": 3.4, "bond_A": 2.133, "bader_charge_e": -1.35, "mean_born_charge_e": -2.63}}, "vacancies'_and_guest_anions'_sites": [{"what": "anion vacancy", "bonded_sites": ["Zr", "Zr", "Zr", "Zr"]}], "effective_polar_frequency_per_cm": 351, "ions'_part_of_the_permittivity_33": {"linear": 14.3, "between fields of ±1 MV/cm": 14.3}}}}, "changes": {"from": "Hf0.5Zr0.5O2, stress-free", "the polar phase's mean static permittivity": {"r²SCAN+rVV10": 0.0, "r²SCAN": 0.0, "PBEsol": 0.0, "LDA": 0.1, "HSE06": -0.1, "methods_agree_on_the_sign": "too close to tell"}, "the polar phase's e33, in C/m²": {"r²SCAN+rVV10": -0.17, "r²SCAN": -0.16, "PBEsol": -0.17, "LDA": -0.19, "HSE06": -0.13, "methods_agree_on_the_sign": "yes"}, "the polar phase's d33 with its plane clamped, in pm/V": {"r²SCAN+rVV10": -0.67, "r²SCAN": -0.56, "PBEsol": -0.67, "LDA": -0.77, "HSE06": -0.48, "methods_agree_on_the_sign": "yes"}, "the tetragonal phase's mean static permittivity": {"r²SCAN+rVV10": 0.7, "r²SCAN": 0.7, "PBEsol": 1.9, "LDA": 1.6, "HSE06": 0.0, "methods_agree_on_the_sign": "too close to tell"}, "the monoclinic phase's mean static permittivity": {"r²SCAN+rVV10": 0.0, "r²SCAN": 0.0, "PBEsol": 0.0, "LDA": 0.0, "HSE06": -0.1, "methods_agree_on_the_sign": "too close to tell"}}, "r²SCAN+rVV10_structure_of_the_polar_phase": {"cell_A": [[10.499, 0.0, 0.0], [0.0, 10.079, 0.0], [0.0, 0.0, 10.108]], "fractional_positions": {"Hf": "0.9842 0.9913 0.9998; 0.9841 0.9907 0.5002; 0.0170 0.7603 0.2509; 0.9840 0.4917 0.4991; 0.0164 0.2589 0.7504; 0.7338 0.7576 0.4996; 0.7335 0.2590 0.4995; 0.5161 0.7582 0.7493; 0.5161 0.7589 0.2500; 0.4836 0.4913 0.9990; 0.4840 0.4912 0.4999; 0.5157 0.2597 0.7492; 0.2660 0.9913 0.2501; 0.2337 0.7598 0.0006; 0.2346 0.7589 0.4997; 0.2336 0.2587 0.9991", "Zr": "0.0156 0.7579 0.7501; 0.9871 0.4911 0.0035; 0.0143 0.2591 0.2487; 0.7659 0.9914 0.7489; 0.7665 0.9907 0.2521; 0.7344 0.7576 0.0007; 0.7664 0.4910 0.7512; 0.7666 0.4928 0.2493; 0.7330 0.2570 0.9989; 0.4835 0.9907 0.9997; 0.4845 0.9909 0.5005; 0.5156 0.2586 0.2504; 0.2654 0.9912 0.7501; 0.2655 0.4917 0.7500; 0.2660 0.4926 0.2499; 0.2333 0.2581 0.4994", "O": "0.8670 0.8565 0.8756; 0.8830 0.8545 0.6238; 0.8682 0.8539 0.3757; 0.8841 0.8550 0.1250; 0.9343 0.5884 0.8154; 0.8161 0.5878 0.5654; 0.9360 0.5906 0.3191; 0.8165 0.5852 0.0661; 0.8691 0.3544 0.8802; 0.8831 0.3534 0.6235; 0.8665 0.3527 0.3679; 0.9345 0.0897 0.8187; 0.8158 0.0887 0.5655; 0.9361 0.0872 0.3192; 0.8186 0.0920 0.0721; 0.6162 0.8934 0.8743; 0.6332 0.8926 0.6246; 0.6167 0.8937 0.3752; 0.6331 0.8939 0.1250; 0.6841 0.6608 0.8175; 0.5667 0.6596 0.5685; 0.6854 0.6645 0.3173; 0.5663 0.6585 0.0703; 0.6155 0.3949 0.8745; 0.6329 0.3942 0.6245; 0.6168 0.3950 0.3759; 0.6373 0.3923 0.1246; 0.6840 0.1618 0.8152; 0.5663 0.1614 0.5681; 0.6840 0.1603 0.3202; 0.5649 0.1594 0.0683; 0.3667 0.8536 0.8743; 0.3831 0.8532 0.6244; 0.3669 0.8544 0.3742; 0.3821 0.8542 0.1250; 0.4354 0.5889 0.8187; 0.3166 0.5893 0.5668; 0.4359 0.5895 0.3185; 0.3161 0.5896 0.0662; 0.3673 0.3541 0.8744; 0.3839 0.3551 0.6243; 0.3670 0.3562 0.3745; 0.3841 0.3559 0.1232; 0.4348 0.0892 0.8163; 0.3155 0.0881 0.5667; 0.4341 0.0880 0.3170; 0.3139 0.0891 0.0678; 0.1168 0.8951 0.8760; 0.1332 0.8936 0.6240; 0.1179 0.8958 0.3753; 0.1328 0.8975 0.1252; 0.1848 0.6613 0.8201; 0.0675 0.6590 0.5671; 0.1854 0.6630 0.3178; 0.0668 0.6637 0.0705; 0.1180 0.3935 0.8739; 0.1317 0.3945 0.6241; 0.1159 0.3956 0.3745; 0.1330 0.3939 0.1242; 0.1845 0.1616 0.8178; 0.0657 0.1591 0.5701; 0.1852 0.1616 0.3157; 0.0632 0.1636 0.0638"}}, "notes_on_the_results": {"doubts": ["The methods disagree widely on the tetragonal phase's mean static permittivity: from 47.8 to 78.0."]}, "run_times": ["one phase's search with PET-MAD, and its r²SCAN+rVV10 relaxations in our DFT code, 3 runs (96 atoms): 60 to 85 s each on 4 vCPUs (AMD EPYC).", "r²SCAN+rVV10 single points in our DFT code with a vacancy on each distinct site, and relaxations with steps from PET-MAD, 3 runs (95 atoms): 2,532 to 3,809 s each on 4 vCPUs (AMD EPYC).", "r²SCAN+rVV10 relaxations and responses to fields and strains, for 3 phases, in our DFT code (95 atoms): 228 s on one H100.", "the phases relaxed again in r²SCAN, in our DFT code, with steps from PET-MAD (95 atoms): 442 s on 4 vCPUs (AMD EPYC).", "r²SCAN relaxations and responses to fields and strains, for 3 phases, in our DFT code (95 atoms): 127 s on one H200.", "the phases relaxed again in PBEsol, in our DFT code, with steps from PET-MAD (95 atoms): 360 s on 4 vCPUs (AMD EPYC).", "PBEsol relaxations and responses to fields and strains, for 3 phases, in our DFT code (95 atoms): 103 s on one H200.", "the phases relaxed again in LDA, in our DFT code, with steps from PET-MAD (95 atoms): 371 s on 4 vCPUs (AMD EPYC).", "LDA relaxations and responses to fields and strains, for 3 phases, in our DFT code (95 atoms): 85 s on one H200.", "HSE06 relaxations and responses to fields and strains, for 3 phases, in our DFT code (95 atoms): 481 s on one H200."]}